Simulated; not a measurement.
{"material": "HfSn on Ge(001)", "family": "metallic compounds on silicon and germanium", "design": {"semiconductor": "Ge", "face": "(001)", "contact": "HfSn"}, "name": "HfSn on Ge(001)", "semiconductor": "Ge", "semiconductor_face": "(001)", "contact": "HfSn", "contact_structure": "relaxed from COD 2310242", "contact_space_group": "P2_13", "spin": "none, so any magnetic order is left out", "terminating_element": null, "segregated_element": null, "method": "Periodic cells of alternating semiconductor and contact, each with two interfaces and its own orientation of the contact, which takes the strain. The learned potential PET-MAD chose each cell's endings and arrangement. Our DFT code then relaxed all but the semiconductor's middle in r²SCAN (PAW, 480 eV). A barrier joins r²SCAN's Fermi level to the bulk's HSE06 band edges through the electrostatic potential in that middle, with spin–orbit coupling in the valence edge. It and the interface energy are means of the cell's two interfaces. The interface energy is against the bulk semiconductor and the strained contact, whose strain energy is the learned potential's, at the chemical potentials given, and against the pure element for any added atoms. A relaxation has settled once its forces are under 0.12 eV/Å and the next step promises under 0.03 eV, or once they are under 0.35 eV/Å and two steps have gained under 0.03 eV.", "check_against_measurements": {"summary": "This method failed its comparison with measurements on such contacts. Against published barriers of 12 compound contacts on Si and Ge, half of them sputtered nitrides and most with one reading, it was 0.30 eV off (root mean square). The difference between two contacts was 0.36 eV off, which is worse than the 0.26 eV of predicting none, and had the right sign in only 7 of 18 pairs that differ by 0.2 eV or more. Three of the nitrides, including the worst miss, had an amorphous layer at the interface, which the calculation lacks, but it fails without them too. SiGe and interface energies are unchecked. So these values are this method's, and aren't known to be a real contact's.", "properties": {}}, "known_limit": "In the comparison with measurements, six of the seven contacts on Ge whose electron barriers were calculated under 0.35 eV measure 0.49 to 0.60 eV. So a low calculated electron barrier on Ge, or a high one for holes, is probably not a real contact's.", "notes": ["with one cell, the barrier is that of the arrangement found, and another search could give a different one", "every interface is clean and at 0 K; the search lets the outer 3 to 4 Å of each crystal mix, which for a reactive metal can take up most or all of the contact, as that may be only 11 Å thick", "the search is short and can miss the lowest arrangement, and the barriers have no image lowering or band bending", "the k-mesh is shifted to leave out the zone's centre, so states at a band's very edge aren't sampled; a negative barrier means that the Fermi level lies in the band, and its size is rough", "VASP supplied the band edges' small steps from the k-mesh to the true extrema, and the spin–orbit shift"], "electron_barrier_eV": 0.54, "hole_barrier_eV": 0.11, "hse06_band_gap_eV": 0.65, "interface_energy_J_per_m2": 0.32, "values_are": "means over the cells", "cells_without_a_result": 0, "barrier_standard_error_eV": 0.14, "barrier_standard_error_is": "from the 0.14 eV by which such a contact's cells usually scatter", "chemical_potentials_against_the_elements_eV": {"Ge": 0.0, "Hf": -0.36, "Sn": -0.36}, "cells": [{"contact_face": "(100)", "contact_strains_percent": [0.6, 0.6], "area_angstrom2": 64.4, "formula": "Ge71Hf26Sn21", "electron_barrier_eV": 0.54, "hole_barrier_eV": 0.11, "interface_energy_J_per_m2": 0.32, "rough_electron_barriers_at_the_semiconductors_upper_and_lower_faces_from_the_field_in_its_middle_eV": [0.48, 0.59], "k_mesh": [4, 4, 1], "largest_force_eV_per_angstrom": 0.108, "relaxation_settled": true, "thickest_mixed_layer_angstrom": 1.2, "contact_atoms": 47, "contact_atoms_over_3.6_angstrom_from_the_semiconductors": 26, "structure_from_the_learned_potential": {"lattice_angstrom": [[8.027, 0.0, 0.0], [0.0, 8.027, 0.0], [3.636, -1.499, 40.707]], "species": ["Hf", "Sn", "Hf", "Sn", "Sn", "Sn", "Hf", "Hf", "Ge", "Sn", "Hf", "Hf", "Ge", "Ge", "Ge", "Ge", "Ge", "Ge", "Ge", "Ge", "Ge", "Ge", "Ge", "Ge", "Ge", "Ge", "Ge", "Ge", "Ge", "Ge", "Ge", "Ge", "Ge", "Ge", "Ge", "Ge", "Ge", "Ge", "Ge", "Ge", "Ge", "Ge", "Ge", "Ge", "Ge", "Ge", "Ge", "Ge", "Ge", "Ge", "Ge", "Ge", "Ge", "Ge", "Ge", "Ge", "Ge", "Ge", "Ge", "Ge", "Ge", "Ge", "Ge", "Ge", "Ge", "Ge", "Ge", "Ge", "Ge", "Ge", "Ge", "Ge", "Ge", "Ge", "Ge", "Ge", "Ge", "Ge", "Hf", "Ge", "Hf", "Ge", "Hf", "Hf", "Ge", "Ge", "Hf", "Hf", "Sn", "Sn", "Sn", "Sn", "Hf", "Hf", "Hf", "Hf", "Sn", "Sn", "Sn", "Sn", "Hf", "Hf", "Hf", "Hf", "Sn", "Sn", "Sn", "Sn", "Hf", "Hf", "Hf", "Hf", "Sn", "Sn", "Sn", "Sn", "Hf", "Hf"], "cartesian_positions_angstrom": [[4.408, 6.644, -15.69], [7.165, 5.507, -15.665], [0.372, 2.621, -15.623], [3.135, 1.494, -15.638], [2.513, 4.57, -14.79], [6.486, 0.538, -14.705], [1.348, 7.417, -14.538], [5.416, 3.44, -14.503], [7.732, 3.59, -13.011], [3.727, 7.637, -12.9], [2.146, 2.227, -12.842], [6.298, 6.088, -12.835], [1.13, 5.638, -12.399], [8.038, 0.148, -12.329], [4.005, 4.186, -12.327], [5.132, 1.822, -12.297], [0.074, 2.159, -10.921], [4.175, 6.055, -10.778], [2.387, 2.05, -10.033], [6.499, 6.027, -9.996], [1.855, 6.003, -9.967], [5.888, 2.017, -9.913], [1.965, 0.059, -8.587], [6.036, 7.986, -8.537], [5.994, 4.074, -8.526], [2.004, 3.983, -8.531], [3.988, 7.989, -7.142], [8.014, 3.971, -7.106], [8.024, 0.043, -7.093], [3.995, 4.059, -7.085], [4.011, 6.037, -5.659], [4.015, 1.998, -5.712], [0.004, 6.017, -5.704], [0.002, 2.01, -5.651], [6.02, 2.007, -4.257], [6.02, 6.02, -4.257], [2.007, 2.007, -4.257], [2.007, 6.02, -4.257], [6.02, 4.013, -2.838], [6.02, 8.027, -2.838], [2.007, 4.013, -2.838], [2.007, 8.027, -2.838], [0.0, 0.0, -1.419], [0.0, 4.013, -1.419], [4.013, 0.0, -1.419], [4.013, 4.013, -1.419], [0.0, 2.007, 0.0], [0.0, 6.02, 0.0], [4.013, 2.007, 0.0], [4.013, 6.02, 0.0], [2.007, 6.02, 1.419], [2.007, 2.007, 1.419], [6.02, 6.02, 1.419], [6.02, 2.007, 1.419], [2.007, 8.027, 2.838], [2.007, 4.013, 2.838], [6.02, 8.027, 2.838], [6.02, 4.013, 2.838], [4.013, 4.013, 4.257], [4.013, 0.0, 4.257], [8.027, 4.013, 4.257], [8.027, 0.0, 4.257], [4.018, 6.002, 5.664], [4.024, 2.026, 5.726], [8.003, 6.0, 5.644], [8.03, 2.037, 5.71], [1.978, 5.958, 7.019], [6.022, 5.957, 7.088], [2.002, 2.072, 7.163], [6.04, 2.11, 7.194], [1.984, 7.969, 8.376], [6.144, 8.005, 8.421], [1.92, 4.09, 8.652], [5.933, 4.103, 8.761], [3.997, 7.558, 9.701], [0.154, 7.369, 9.907], [3.907, 5.039, 10.04], [7.878, 4.872, 10.162], [6.145, 0.702, 11.147], [3.639, 1.535, 11.284], [1.966, 3.559, 11.403], [2.019, 6.086, 12.018], [5.135, 3.783, 12.139], [1.211, 0.508, 12.218], [5.45, 6.497, 12.409], [7.588, 2.639, 12.356], [7.915, 5.104, 13.566], [4.109, 0.995, 13.874], [6.974, 0.029, 14.084], [2.947, 4.043, 14.112], [1.995, 7.277, 14.875], [6.02, 3.281, 14.991], [0.915, 2.136, 14.956], [4.894, 6.041, 15.053], [1.976, 4.929, 16.678], [5.973, 0.891, 16.682], [7.293, 6.063, 16.642], [3.253, 2.051, 16.718], [0.016, 2.766, 17.717], [3.996, 6.791, 17.776], [1.157, 0.031, 17.799], [5.171, 4.076, 17.825], [0.043, 5.18, 19.387], [4.056, 1.175, 19.443], [6.794, -0.002, 19.508], [2.774, 4.015, 19.509], [2.043, 7.283, 20.527], [6.09, 3.269, 20.516], [4.904, 5.999, 20.624], [0.901, 1.992, 20.61], [2.005, 4.885, 22.215], [6.017, 0.875, 22.22], [7.318, 6.051, 22.276], [3.285, 2.017, 22.33], [0.008, 2.778, 23.306], [4.006, 6.806, 23.316], [1.147, 0.044, 23.41], [5.161, 4.083, 23.351]]}, "structure_relaxed_in_r2scan": {"lattice_angstrom": [[8.027, 0.0, 0.0], [0.0, 8.027, 0.0], [3.613, -1.51, 40.749]], "species": ["Hf", "Sn", "Hf", "Sn", "Sn", "Sn", "Hf", "Hf", "Ge", "Sn", "Hf", "Hf", "Ge", "Ge", "Ge", "Ge", "Ge", "Ge", "Ge", "Ge", "Ge", "Ge", "Ge", "Ge", "Ge", "Ge", "Ge", "Ge", "Ge", "Ge", "Ge", "Ge", "Ge", "Ge", "Ge", "Ge", "Ge", "Ge", "Ge", "Ge", "Ge", "Ge", "Ge", "Ge", "Ge", "Ge", "Ge", "Ge", "Ge", "Ge", "Ge", "Ge", "Ge", "Ge", "Ge", "Ge", "Ge", "Ge", "Ge", "Ge", "Ge", "Ge", "Ge", "Ge", "Ge", "Ge", "Ge", "Ge", "Ge", "Ge", "Ge", "Ge", "Ge", "Ge", "Ge", "Ge", "Ge", "Ge", "Hf", "Ge", "Hf", "Ge", "Hf", "Hf", "Ge", "Ge", "Hf", "Hf", "Sn", "Sn", "Sn", "Sn", "Hf", "Hf", "Hf", "Hf", "Sn", "Sn", "Sn", "Sn", "Hf", "Hf", "Hf", "Hf", "Sn", "Sn", "Sn", "Sn", "Hf", "Hf", "Hf", "Hf", "Sn", "Sn", "Sn", "Sn", "Hf", "Hf"], "cartesian_positions_angstrom": [[4.43, 6.667, -15.733], [7.205, 5.507, -15.669], [0.394, 2.641, -15.66], [3.162, 1.49, -15.668], [2.557, 4.569, -14.813], [6.495, 0.553, -14.728], [1.346, 7.445, -14.534], [5.428, 3.477, -14.503], [7.725, 3.583, -12.995], [3.722, 7.631, -12.903], [2.137, 2.207, -12.879], [6.284, 6.093, -12.859], [1.112, 5.677, -12.387], [7.99, 0.155, -12.335], [3.967, 4.194, -12.326], [5.083, 1.871, -12.292], [0.111, 2.154, -10.901], [4.224, 6.052, -10.769], [2.429, 2.026, -10.022], [6.558, 6.016, -9.985], [1.886, 5.984, -9.969], [5.905, 2.01, -9.921], [1.945, 0.048, -8.59], [6.02, 7.975, -8.542], [5.986, 4.073, -8.534], [1.993, 3.962, -8.536], [3.975, 7.978, -7.148], [8.005, 3.959, -7.11], [8.01, 0.039, -7.095], [3.989, 4.055, -7.093], [4.011, 6.031, -5.661], [4.008, 1.994, -5.718], [-0.002, 6.01, -5.709], [0.003, 2.005, -5.65], [6.02, 2.007, -4.257], [6.02, 6.02, -4.257], [2.007, 2.007, -4.257], [2.007, 6.02, -4.257], [6.02, 4.013, -2.838], [6.02, 8.027, -2.838], [2.007, 4.013, -2.838], [2.007, 8.027, -2.838], [0.0, 0.0, -1.419], [0.0, 4.013, -1.419], [4.013, 0.0, -1.419], [4.013, 4.013, -1.419], [0.0, 2.007, 0.0], [0.0, 6.02, 0.0], [4.013, 2.007, 0.0], [4.013, 6.02, 0.0], [2.007, 6.02, 1.419], [2.007, 2.007, 1.419], [6.02, 6.02, 1.419], [6.02, 2.007, 1.419], [2.007, 8.027, 2.838], [2.007, 4.013, 2.838], [6.02, 8.027, 2.838], [6.02, 4.013, 2.838], [4.013, 4.013, 4.257], [4.013, 0.0, 4.257], [8.027, 4.013, 4.257], [8.027, 0.0, 4.257], [4.016, 5.999, 5.674], [4.027, 2.024, 5.722], [7.997, 5.997, 5.649], [8.022, 2.036, 5.702], [1.972, 5.963, 7.034], [6.024, 5.934, 7.111], [1.998, 2.092, 7.134], [6.041, 2.114, 7.198], [1.986, 8.0, 8.357], [6.137, 7.997, 8.407], [1.938, 4.088, 8.658], [5.92, 4.094, 8.821], [3.998, 7.588, 9.679], [0.148, 7.436, 9.905], [3.897, 5.1, 10.118], [7.87, 4.952, 10.19], [6.137, 0.783, 11.126], [3.614, 1.519, 11.292], [1.93, 3.536, 11.375], [1.941, 6.078, 11.906], [5.166, 3.819, 12.156], [1.2, 0.496, 12.243], [5.5, 6.503, 12.302], [7.607, 2.642, 12.359], [7.936, 5.088, 13.563], [4.096, 1.049, 13.926], [6.962, 0.036, 14.06], [2.916, 4.033, 14.063], [2.027, 7.228, 14.835], [6.029, 3.296, 14.984], [0.911, 2.113, 14.99], [4.884, 6.055, 15.03], [1.991, 4.896, 16.657], [5.984, 0.868, 16.672], [7.297, 6.047, 16.63], [3.255, 2.044, 16.747], [0.026, 2.733, 17.754], [4.011, 6.777, 17.784], [1.174, -0.005, 17.792], [5.18, 4.053, 17.827], [0.023, 5.17, 19.392], [4.04, 1.159, 19.477], [6.816, 0.016, 19.528], [2.788, 4.027, 19.537], [2.017, 7.283, 20.544], [6.056, 3.278, 20.542], [4.892, 6.031, 20.622], [0.895, 2.016, 20.615], [1.998, 4.903, 22.248], [6.018, 0.885, 22.237], [7.303, 6.031, 22.274], [3.272, 2.01, 22.343], [0.025, 2.767, 23.336], [4.014, 6.799, 23.352], [1.156, 0.02, 23.432], [5.171, 4.071, 23.379]]}}], "notes_on_the_results": {"notes": ["the chemical potentials given are in the middle of the range that the two crystals allow; the search could add or remove atoms at those, as if from a reservoir, and the interface energy includes what that gained; had the two crystals been their only source, with pure elements left over, the same cells would give about 0.5 J/m², or less if those elements reacted in turn"]}, "run_times": ["structure search with the learned potential PET-MAD (118 atoms): 583 s on 16 vCPUs (AMD EPYC).", "r²SCAN relaxation in our DFT code (118 atoms): 140 s on 16 vCPUs (AMD EPYC).", "r²SCAN single point in our DFT code (118 atoms): 923 s on 16 vCPUs (AMD EPYC)."]}